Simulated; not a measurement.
{"formula": "TlNp(SO4)2", "space_group": "C2/m", "property": "refractive index and optical absorption", "method": {"name": "r²SCAN by independent particles, moved to HSE06's gap, without excitons, local fields, phonons or spin–orbit coupling", "program": "dft", "known_error": "We have no test on magnets, and in our tests on 54 other crystals with direct gaps over 1.2 eV, it missed the refractive index measured below the gap by 3% on average."}, "notes": ["Spin–orbit coupling, which is left out, splits a partly filled f shell, and may change the gap and this spectrum markedly.", "The onsets share the error of HSE06's gap. We have no test on such magnets, and in our tests on four magnetic dioxides of actinides HSE06 missed the measured gap by 0.3 eV on average.", "Coordinates of k are in the reciprocal axes of the conventional cell.", "The remaining notes are on the crystal's structure and ground state.", "A partly filled 5f shell has several states in r²SCAN, and a calculation can end in one that is up to 0.1 eV per atom above the lowest, with another gap and another ranking of the magnetic orders. An order of the 5f electrons can distort a crystal far more here than it really does: in our tests it strained a cubic one by 3.5%.", "The ground state's moments on neptunium are the spins alone, without the orbital moments that spin–orbit coupling brings. The real moments on neptunium, and their order, may be quite different, or they may vanish.", "r²SCAN puts the filled 5f levels of neptunium too high and the empty ones too low, so the real gap may be much wider than r²SCAN's, as it was by 1.5 to 2 eV in our tests of three dioxides.", "r²SCAN can choose the wrong magnetic order, or give one to a crystal that really has none."], "caution": "Some of these results are doubtful; see the notes after them.", "structure": {"cell": {"a": 8.039, "b": 5.396, "c": 8.905, "beta": 94.3}, "sites": [["Tl", "2a", 0, 0, 0], ["Np", "2c", 0, 0, 0.5], ["S", "4i", 0.4085, 0, 0.7218], ["O", "4i", 0.2949, 0, 0.579], ["O", "4i", 0.3215, 0, 0.8582], ["O", "8j", 0.0151, 0.2752, 0.7141]], "relaxed_in": "r²SCAN", "starting_structure": "a calculated one from the Alexandria database"}, "values": {"refractive_index_at_long_wavelengths": 1.68, "electronic_permittivity": 2.83, "refractive_index_at_589_nm": 1.7, "refractive_index_at_589_nm_by_polarisation": {"at 6° from a": 1.67, "along b": 1.7, "nearly perpendicular to the ab plane": 1.73}, "birefringence_at_long_wavelengths": 0.05, "birefringence_at_589_nm": 0.053, "abbe_number": 55, "onset_of_direct_absorption_at_1_per_μm_eV": 5.06, "onset_above_band_gap_eV": 1.2, "onset_of_direct_absorption_at_10_per_μm_eV": 6.07, "direct_absorption_at_589_nm_per_μm": 0, "efficiency_of_an_ideal_solar_cell_0.5_μm_thick_by_direct_absorption_percent": 0.0}, "ground_state": {"method": "r²SCAN", "program": "dft", "energy_above_hull_meV_per_atom": 0, "magnetic_order": "ferromagnetic", "kind_of_order_is_decided_in_this_method": false}, "notes_on_the_results": {"notes": ["Every transition is moved up by 2.01 eV, which makes the least direct gap 3.88 eV, as in HSE06. The band gap in HSE06 is 3.86 eV, and without phonons nothing is absorbed between the two.", "The transition across r²SCAN's least direct gap, at the zone-boundary point k = (0, 0, 0.5), is forbidden or nearly so: its Kane energy 2|p|²/m is under 0.01 eV. No transition at that point up to 3.0 eV higher has a mean Kane energy of 1 eV.", "Direct absorption that is under 1 per μm, but can still matter in a thick piece, begins at the least direct gap of 3.88 eV.", "Some polarisation reaches 1 per μm at 4.79 eV, and at 5.24 eV all of them do, a spread of 0.45 eV. The first polarisation lies at 31° from c and the last at 21° from a, 84° apart.", "Up to 11 eV, the mean ε₂, smoothed by 0.1 eV, has peaks of 0.81 at 6.2 eV and 4.1 at 10.1 eV.", "The shift exceeds the gap that it corrects, so the strength of the absorption near the edge is uncertain. Where that absorption is strong, the index is uncertain too, even at long wavelengths. In a magnet one shift for all transitions is crude, and those within an ion's own shell, which colour many such crystals, are missing. With Tl and Np, spin–orbit coupling could lower the edge by anything from almost nothing to about 1.2 eV, and no value from this spectrum is corrected for that. If p, d or f levels of Tl and Np form a band edge, spin–orbit coupling mixes them, which can brighten a weak or forbidden transition, though not one that parity forbids, and can shrink the spread between polarisations. r²SCAN misplaces the f levels of Np, so the transitions from or to them are unreliable.", "The remaining notes are on the crystal's structure and ground state.", "The crystal's relaxation began in space group P-3m1 with 12 atoms in the primitive cell, and didn't keep that symmetry."]}, "run_times": {"this_property": ["HSE06 single point with band energies, 2 runs (12 atoms, 42 k-points, bands at 7 k-points, spin-polarised): 5.3 to 5.4 min each on 16 vCPUs (Intel Xeon).", "PBEsol+U single point, 2 runs (12 atoms, 18 k-points, spin-polarised): 16 to 92 s each on 4 vCPUs (Intel Xeon).", "PBEsol+U search for the lowest filling of the orbitals (12 atoms, 18 k-points, spin-polarised, light settings): 1.8 min on 4 vCPUs (Intel Xeon).", "r²SCAN single point with independent-particle optics, 2 runs (12 atoms, 243 k-points, spin-polarised): 59 s (1 k-point for the optics, 31 empty bands) and 5.9 min (52 empty bands, k·p interpolation between the k-points) on 16 vCPUs (Intel Xeon).", "Together these used 4.9 vCPU-hours."]}}